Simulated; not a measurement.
{"material": "amorphous Ta₀.₉Pr₀.₁O₂.₄ on GaN", "family": "amorphous insulators on GaN and silicon carbide", "design": {"channel": "GaN", "host": "Ta", "guest": "Pr", "share": 0.1, "nitrogen": 0}, "what": "one periodic stack of amorphous Ta₀.₉Pr₀.₁O₂.₄ and GaN(0001), with two interfaces", "formula": "Ga120Pr3Ta27H18N120O81", "method": "Quenched from the melt with the learned potential PET-MAD, and partly relaxed in r²SCAN (our DFT code) with the channel's inner planes held. The barriers use this stack's line-up, HSE06 edges for the channel, and dielectric-dependent PBE0 edges for the vibrating glass. The channel is two mirrored halves, whose backs are capped with hydrogen and face each other across a gap.", "check_against_measurements": {"summary": "Barriers for holes were compared with 18 photoemission values from three groups, mostly of simple oxides on GaN. A change of insulator within one group's values was 0.63 eV off, against 1.03 eV for predicting no change, but among the metal oxides alone it was hardly better than predicting no change. Barriers for electrons failed the same check (1.6 eV off, no better than no change), and oxynitrides, the interface's own dipole and the other properties are unchecked.", "properties": {"barrier for holes": {"bar": "missed, with an error in a change of 0.63 eV, where 0.5 was allowed and predicting no change gives 1.03", "least_change_taken_as_resolved": "0.65 eV"}}, "failed": {"barrier for electrons": "an error in a change of 1.63 eV, against a bar of 0.50 and 1.60 for predicting no change"}}, "known_limit": "Against 12 measured cases on GaN and SiC, ten of this method's conduction edges were within about 0.8 eV, as often high as low. MgO's was about 3 eV too low, and that of an oxide of Al and Ti 1.5 eV too high. So a change in the barrier for electrons between insulators was no better than predicting none. Where our DFT code holds a lanthanide's 4f shell in the core, it uses pslibrary's PAW files with an added f projector. That projector was set by agreement with VASP, so a repeat in VASP isn't wholly independent.", "caveats": ["The learned potential treated Pr as La. DFT has Pr with its 4f shell in the core, so the edges leave out any 4f levels.", "By our own rule, a cell is partly crystallised if its cations' strongest Bragg peak is over half a perfect crystal's. Glassy ones have 0.15 to 0.4 of it, and some lie between.", "The hybrid's gaps of these glasses can miss those of real films by about 2 eV either way. Silica's is 9.9 eV against a measured 8.9 (Afanas'ev and Stesmans, 2000), and MgO's barriers on GaN are 2.3 eV for holes and 0.1 for electrons, against a measured 1.2 and 2.8 (Supardan and colleagues, 2019)."], "against_photoemission": "This very pair wasn't compared. In the check's Ta₂O₅ on GaN, the insulator's conduction edge over the channel's valence edge is 0.78 eV above one group's measured value, and the barrier for holes is 0.44 eV above one group's measured value. This design may miss by another amount.", "quench_ps": 13.8, "partly_crystallised": false, "strongest_bragg_peak_of_the_cations": 0.251, "barriers_ev": {"electrons": 1.791, "holes": 0.635}, "r2scan_gap_at_one_k_point_ev": 2.357, "largest_force_left_ev_angstrom": 0.044, "structure_from_learned_potential": {"lattice_angstrom": [[9.567, 5.524, 0.0], [-9.567, 5.524, 0.0], [0.0, 0.0, 45.751]], "sites_fractional": [["Ga", 0.9976, 0.4959, 0.6062], ["Ga", 0.166, 0.8313, 0.6132], ["Ga", 0.0033, 0.9987, 0.6134], ["Ga", 0.1752, 0.3337, 0.6135], ["Ga", 0.3343, 0.6699, 0.6114], ["Ga", 0.3311, 0.1634, 0.6154], ["Ga", 0.5041, 0.4996, 0.6119], ["Ga", 0.6547, 0.8228, 0.6128], ["Ga", 0.5034, 0.0052, 0.6145], ["Ga", 0.6686, 0.3328, 0.6134], ["Ga", 0.8323, 0.6689, 0.6129], ["Ga", 0.8311, 0.1549, 0.613], ["N", 0.163, 0.6643, 0.5986], ["N", 0.3332, 0.9987, 0.6003], ["N", 0.1678, 0.1649, 0.5989], ["N", 0.3373, 0.5039, 0.5988], ["N", 0.4989, 0.8389, 0.5984], ["N", 0.4987, 0.3258, 0.5994], ["N", 0.6666, 0.6651, 0.5977], ["N", 0.831, 0.9896, 0.5998], ["N", 0.6724, 0.1692, 0.5988], ["N", 0.833, 0.5006, 0.5988], ["N", 0.0007, 0.8314, 0.5991], ["N", 0.0015, 0.3285, 0.6012], ["Ga", 0.1676, 0.6683, 0.5555], ["Ga", 0.3341, 0.0007, 0.5573], ["Ga", 0.1673, 0.1658, 0.5566], ["Ga", 0.3343, 0.5006, 0.5563], ["Ga", 0.5008, 0.8353, 0.5562], ["Ga", 0.4992, 0.3313, 0.5567], ["Ga", 0.6666, 0.6668, 0.5559], ["Ga", 0.833, 0.9977, 0.5568], ["Ga", 0.667, 0.1668, 0.5566], ["Ga", 0.8314, 0.5002, 0.5557], ["Ga", 1.0, 0.8332, 0.5566], ["Ga", 0.0003, 0.3307, 0.5562], ["N", 0.0, 0.5, 0.5425], ["N", 0.1667, 0.8333, 0.5425], ["N", 0.0, 0.0, 0.5425], ["N", 0.1667, 0.3333, 0.5425], ["N", 0.3333, 0.6667, 0.5425], ["N", 0.3333, 0.1667, 0.5425], ["N", 0.5, 0.5, 0.5425], ["N", 0.6667, 0.8333, 0.5425], ["N", 0.5, 0.0, 0.5425], ["N", 0.6667, 0.3333, 0.5425], ["N", 0.8333, 0.6667, 0.5425], ["N", 0.8333, 0.1667, 0.5425], ["Ga", 0.0, 0.5, 0.4997], ["Ga", 0.1667, 0.8333, 0.4997], ["Ga", 0.0, 0.0, 0.4997], ["Ga", 0.1667, 0.3333, 0.4997], ["Ga", 0.3333, 0.6667, 0.4997], ["Ga", 0.3333, 0.1667, 0.4997], ["Ga", 0.5, 0.5, 0.4997], ["Ga", 0.6667, 0.8333, 0.4997], ["Ga", 0.5, 0.0, 0.4997], ["Ga", 0.6667, 0.3333, 0.4997], ["Ga", 0.8333, 0.6667, 0.4997], ["Ga", 0.8333, 0.1667, 0.4997], ["N", 0.1667, 0.6667, 0.4857], ["N", 0.3333, 1.0, 0.4857], ["N", 0.1667, 0.1667, 0.4857], ["N", 0.3333, 0.5, 0.4857], ["N", 0.5, 0.8333, 0.4857], ["N", 0.5, 0.3333, 0.4857], ["N", 0.6667, 0.6667, 0.4857], ["N", 0.8333, 1.0, 0.4857], ["N", 0.6667, 0.1667, 0.4857], ["N", 0.8333, 0.5, 0.4857], ["N", 0.0, 0.8333, 0.4857], ["N", 1.0, 0.3333, 0.4857], ["Ga", 0.1667, 0.6667, 0.443], ["Ga", 0.3333, 1.0, 0.443], ["Ga", 0.1667, 0.1667, 0.443], ["Ga", 0.3333, 0.5, 0.443], ["Ga", 0.5, 0.8333, 0.443], ["Ga", 0.5, 0.3333, 0.443], ["Ga", 0.6667, 0.6667, 0.443], ["Ga", 0.8333, 1.0, 0.443], ["Ga", 0.6667, 0.1667, 0.443], ["Ga", 0.8333, 0.5, 0.443], ["Ga", 0.0, 0.8333, 0.443], ["Ga", 1.0, 0.3333, 0.443], ["N", 0.0, 0.5, 0.429], ["N", 0.1667, 0.8333, 0.429], ["N", 0.0, 0.0, 0.429], ["N", 0.1667, 0.3333, 0.429], ["N", 0.3333, 0.6667, 0.429], ["N", 0.3333, 0.1667, 0.429], ["N", 0.5, 0.5, 0.429], ["N", 0.6667, 0.8333, 0.429], ["N", 0.5, 0.0, 0.429], ["N", 0.6667, 0.3333, 0.429], ["N", 0.8333, 0.6667, 0.429], ["N", 0.8333, 0.1667, 0.429], ["Ga", 0.0, 0.5, 0.3862], ["Ga", 0.1667, 0.8333, 0.3862], ["Ga", 0.0, 0.0, 0.3862], ["Ga", 0.1667, 0.3333, 0.3862], ["Ga", 0.3333, 0.6667, 0.3862], ["Ga", 0.3333, 0.1667, 0.3862], ["Ga", 0.5, 0.5, 0.3862], ["Ga", 0.6667, 0.8333, 0.3862], ["Ga", 0.5, 0.0, 0.3862], ["Ga", 0.6667, 0.3333, 0.3862], ["Ga", 0.8333, 0.6667, 0.3862], ["Ga", 0.8333, 0.1667, 0.3862], ["N", 0.1667, 0.6667, 0.3722], ["N", 0.3333, 1.0, 0.3722], ["N", 0.1667, 0.1667, 0.3722], ["N", 0.3333, 0.5, 0.3722], ["N", 0.5, 0.8333, 0.3722], ["N", 0.5, 0.3333, 0.3722], ["N", 0.6667, 0.6667, 0.3722], ["N", 0.8333, 1.0, 0.3722], ["N", 0.6667, 0.1667, 0.3722], ["N", 0.8333, 0.5, 0.3722], ["N", 0.0, 0.8333, 0.3722], ["N", 1.0, 0.3333, 0.3722], ["H", 0.3333, 1.0, 0.3499], ["H", 0.1667, 0.1667, 0.3499], ["H", 0.3333, 0.5, 0.3499], ["H", 0.5, 0.8333, 0.3499], ["H", 0.6667, 0.6667, 0.3499], ["H", 0.6667, 0.1667, 0.3499], ["H", 0.8333, 0.5, 0.3499], ["H", 0.0, 0.8333, 0.3499], ["H", 1.0, 0.3333, 0.3499], ["Ga", 0.9992, 0.5024, 0.0016], ["Ga", 0.1726, 0.8406, 0.998], ["Ga", 0.9968, 0.9981, 0.0001], ["Ga", 0.1606, 0.3296, 0.0001], ["Ga", 0.3332, 0.6698, 0.9997], ["Ga", 0.3293, 0.1678, 0.0005], ["Ga", 0.4993, 0.501, 0.0], ["Ga", 0.6679, 0.8328, 0.0012], ["Ga", 0.5007, 0.0001, 0.0029], ["Ga", 0.6647, 0.3335, 0.0001], ["Ga", 0.8359, 0.6682, 0.9999], ["Ga", 0.8278, 0.166, 0.0011], ["N", 0.167, 0.6711, 0.0131], ["N", 0.3354, 0.0042, 0.0145], ["N", 0.1616, 0.1651, 0.0144], ["N", 0.3302, 0.4992, 0.0124], ["N", 0.5007, 0.8324, 0.0152], ["N", 0.4975, 0.3337, 0.0138], ["N", 0.6675, 0.6661, 0.0142], ["N", 0.8315, 0.0015, 0.0142], ["N", 0.6651, 0.1699, 0.0152], ["N", 0.8311, 0.4999, 0.0141], ["N", 0.0029, 0.8332, 0.0136], ["N", 0.9964, 0.3334, 0.0148], ["Ga", 0.1672, 0.6681, 0.0563], ["Ga", 0.3331, 0.0004, 0.0569], ["Ga", 0.1658, 0.1663, 0.0568], ["Ga", 0.333, 0.4999, 0.0561], ["Ga", 0.5003, 0.8329, 0.0573], ["Ga", 0.4997, 0.3331, 0.0566], ["Ga", 0.667, 0.6665, 0.0568], ["Ga", 0.8333, 0.0003, 0.0569], ["Ga", 0.6669, 0.1676, 0.0574], ["Ga", 0.8328, 0.5, 0.0568], ["Ga", 0.0009, 0.8331, 0.0563], ["Ga", 0.9996, 0.3332, 0.057], ["N", 0.0, 0.5, 0.0708], ["N", 0.1667, 0.8333, 0.0708], ["N", 0.0, 0.0, 0.0708], ["N", 0.1667, 0.3333, 0.0708], ["N", 0.3333, 0.6667, 0.0708], ["N", 0.3333, 0.1667, 0.0708], ["N", 0.5, 0.5, 0.0708], ["N", 0.6667, 0.8333, 0.0708], ["N", 0.5, 0.0, 0.0708], ["N", 0.6667, 0.3333, 0.0708], ["N", 0.8333, 0.6667, 0.0708], ["N", 0.8333, 0.1667, 0.0708], ["Ga", 0.0, 0.5, 0.1135], ["Ga", 0.1667, 0.8333, 0.1135], ["Ga", 0.0, 0.0, 0.1135], ["Ga", 0.1667, 0.3333, 0.1135], ["Ga", 0.3333, 0.6667, 0.1135], ["Ga", 0.3333, 0.1667, 0.1135], ["Ga", 0.5, 0.5, 0.1135], ["Ga", 0.6667, 0.8333, 0.1135], ["Ga", 0.5, 0.0, 0.1135], ["Ga", 0.6667, 0.3333, 0.1135], ["Ga", 0.8333, 0.6667, 0.1135], ["Ga", 0.8333, 0.1667, 0.1135], ["N", 0.1667, 0.6667, 0.1275], ["N", 0.3333, 1.0, 0.1275], ["N", 0.1667, 0.1667, 0.1275], ["N", 0.3333, 0.5, 0.1275], ["N", 0.5, 0.8333, 0.1275], ["N", 0.5, 0.3333, 0.1275], ["N", 0.6667, 0.6667, 0.1275], ["N", 0.8333, 1.0, 0.1275], ["N", 0.6667, 0.1667, 0.1275], ["N", 0.8333, 0.5, 0.1275], ["N", 0.0, 0.8333, 0.1275], ["N", 1.0, 0.3333, 0.1275], ["Ga", 0.1667, 0.6667, 0.1703], ["Ga", 0.3333, 1.0, 0.1703], ["Ga", 0.1667, 0.1667, 0.1703], ["Ga", 0.3333, 0.5, 0.1703], ["Ga", 0.5, 0.8333, 0.1703], ["Ga", 0.5, 0.3333, 0.1703], ["Ga", 0.6667, 0.6667, 0.1703], ["Ga", 0.8333, 1.0, 0.1703], ["Ga", 0.6667, 0.1667, 0.1703], ["Ga", 0.8333, 0.5, 0.1703], ["Ga", 0.0, 0.8333, 0.1703], ["Ga", 1.0, 0.3333, 0.1703], ["N", 0.0, 0.5, 0.1843], ["N", 0.1667, 0.8333, 0.1843], ["N", 0.0, 0.0, 0.1843], ["N", 0.1667, 0.3333, 0.1843], ["N", 0.3333, 0.6667, 0.1843], ["N", 0.3333, 0.1667, 0.1843], ["N", 0.5, 0.5, 0.1843], ["N", 0.6667, 0.8333, 0.1843], ["N", 0.5, 0.0, 0.1843], ["N", 0.6667, 0.3333, 0.1843], ["N", 0.8333, 0.6667, 0.1843], ["N", 0.8333, 0.1667, 0.1843], ["Ga", 0.0, 0.5, 0.2271], ["Ga", 0.1667, 0.8333, 0.2271], ["Ga", 0.0, 0.0, 0.2271], ["Ga", 0.1667, 0.3333, 0.2271], ["Ga", 0.3333, 0.6667, 0.2271], ["Ga", 0.3333, 0.1667, 0.2271], ["Ga", 0.5, 0.5, 0.2271], ["Ga", 0.6667, 0.8333, 0.2271], ["Ga", 0.5, 0.0, 0.2271], ["Ga", 0.6667, 0.3333, 0.2271], ["Ga", 0.8333, 0.6667, 0.2271], ["Ga", 0.8333, 0.1667, 0.2271], ["N", 0.1667, 0.6667, 0.2411], ["N", 0.3333, 1.0, 0.2411], ["N", 0.1667, 0.1667, 0.2411], ["N", 0.3333, 0.5, 0.2411], ["N", 0.5, 0.8333, 0.2411], ["N", 0.5, 0.3333, 0.2411], ["N", 0.6667, 0.6667, 0.2411], ["N", 0.8333, 1.0, 0.2411], ["N", 0.6667, 0.1667, 0.2411], ["N", 0.8333, 0.5, 0.2411], ["N", 0.0, 0.8333, 0.2411], ["N", 1.0, 0.3333, 0.2411], ["H", 0.3333, 1.0, 0.2634], ["H", 0.1667, 0.1667, 0.2634], ["H", 0.3333, 0.5, 0.2634], ["H", 0.5, 0.8333, 0.2634], ["H", 0.6667, 0.6667, 0.2634], ["H", 0.6667, 0.1667, 0.2634], ["H", 0.8333, 0.5, 0.2634], ["H", 0.0, 0.8333, 0.2634], ["H", 1.0, 0.3333, 0.2634], ["O", 0.6213, 0.9989, 0.913], ["O", 0.3598, 0.7094, 0.9605], ["O", 0.3063, 0.7211, 0.7097], ["Pr", 0.7149, 0.1845, 0.8106], ["Ta", 0.6979, 0.5137, 0.68], ["Ta", 0.1622, 0.9793, 0.6775], ["O", 0.907, 0.3086, 0.6922], ["O", 0.9556, 0.8955, 0.7873], ["Ta", 0.3172, 0.0936, 0.7954], ["Ta", 0.9838, 0.0573, 0.8139], ["Ta", 0.7062, 0.1877, 0.6729], ["O", 0.3156, 0.7487, 0.774], ["O", 0.9601, 0.9598, 0.9614], ["O", 0.8623, 0.2828, 0.8514], ["O", 0.8116, 0.6598, 0.6523], ["O", 0.2478, 0.821, 0.8237], ["O", 0.6624, 0.8175, 0.9603], ["O", 0.532, 0.357, 0.6946], ["O", 0.6931, 0.6299, 0.8464], ["Ta", 0.9025, 0.2523, 0.7305], ["Ta", 0.6341, 0.9715, 0.7405], ["O", 0.5711, 0.9489, 0.8404], ["O", 0.3197, 0.7062, 0.6497], ["Ta", 0.6114, 0.6105, 0.7469], ["Ta", 0.2517, 0.2271, 0.8622], ["Ta", 0.0386, 0.8925, 0.7448], ["O", 0.0187, 0.9974, 0.6536], ["O", 0.8377, 0.9335, 0.9045], ["O", 0.1668, 0.1544, 0.7958], ["O", 0.8112, 0.1837, 0.9603], ["O", 0.4427, 0.096, 0.9206], ["O", 0.5907, 0.9203, 0.7836], ["Ta", 0.6308, 0.4495, 0.8635], ["Ta", 0.8916, 0.8399, 0.9291], ["Ta", 0.2547, 0.0389, 0.932], ["O", 0.3951, 0.5396, 0.6892], ["O", 0.6802, 0.4755, 0.7532], ["O", 0.6367, 0.3379, 0.8355], ["Ta", 0.2784, 0.8165, 0.7401], ["O", 0.1119, 0.3076, 0.9608], ["Pr", 0.6602, 0.8284, 0.8706], ["O", 0.0624, 0.4049, 0.905], ["O", 0.4347, 0.3901, 0.8622], ["O", 0.068, 0.7188, 0.7419], ["O", 0.4931, 0.721, 0.9067], ["O", 0.8317, 0.0488, 0.7225], ["O", 0.809, 0.889, 0.8278], ["O", 0.7282, 0.6611, 0.9118], ["O", 0.31, 0.1523, 0.6578], ["O", 0.5939, 0.7687, 0.6511], ["O", 0.5386, 0.0043, 0.9633], ["Ta", 0.4422, 0.8578, 0.8102], ["O", 0.6172, 0.785, 0.7435], ["O", 0.1988, 0.3697, 0.8477], ["O", 0.0547, 0.0996, 0.852], ["O", 0.089, 0.5216, 0.8063], ["O", 0.909, 0.4106, 0.7518], ["O", 0.5836, 0.3823, 0.9054], ["O", 0.9976, 0.4905, 0.9609], ["Ta", 0.6301, 0.1508, 0.9333], ["O", 0.9198, 0.1705, 0.8038], ["O", 0.8168, 0.4985, 0.8795], ["O", 0.1017, 0.0816, 0.7454], ["O", 0.0854, 0.306, 0.7426], ["O", 0.2174, 0.8957, 0.9594], ["Ta", 0.236, 0.4944, 0.8173], ["O", 0.7505, 0.1504, 0.7606], ["O", 0.8404, 0.5274, 0.7053], ["O", 0.1628, 0.8478, 0.6538], ["Ta", 0.4356, 0.72, 0.6803], ["O", 0.2279, 0.3397, 0.651], ["O", 0.6557, 0.6457, 0.7888], ["O", 0.2292, 0.9491, 0.7142], ["O", 0.2639, 0.26, 0.7111], ["O", 0.427, 0.4713, 0.7445], ["Ta", 0.6582, 0.5021, 0.9374], ["O", 0.9934, 0.8932, 0.7028], ["O", 0.6638, 0.1469, 0.7112], ["O", 0.3892, 0.2334, 0.7682], ["O", 0.0712, 0.5813, 0.8595], ["O", 0.294, 0.1688, 0.961], ["O", 0.581, 0.8867, 0.6983], ["O", 0.8032, 0.1092, 0.6526], ["O", 0.5296, 0.47, 0.65], ["Ta", 0.9268, 0.4145, 0.8788], ["O", 0.5184, 0.4984, 0.9594], ["O", 0.6581, 0.3323, 0.9586], ["O", 0.9113, 0.6224, 0.7939], ["O", 0.4605, 0.0504, 0.8015], ["Ta", 0.3656, 0.3569, 0.678], ["O", 0.3089, 0.1297, 0.8374], ["O", 0.8013, 0.2888, 0.9132], ["Ta", 0.9819, 0.3383, 0.9419], ["Ta", 0.8173, 0.7283, 0.8118], ["O", 0.2691, 0.4156, 0.7861], ["O", 0.8287, 0.6542, 0.9592], ["Ta", 0.2445, 0.2834, 0.7531], ["O", 0.9716, 0.761, 0.8399], ["O", 0.7199, 0.355, 0.6539], ["O", 0.0687, 0.8928, 0.9147], ["O", 0.6686, 0.6397, 0.7033], ["O", 0.3949, 0.6707, 0.8258], ["O", 0.2066, 0.9344, 0.7718], ["O", 0.2432, 0.1614, 0.8997], ["Pr", 0.7992, 0.8927, 0.6829], ["Ta", 0.8713, 0.5556, 0.7469], ["O", 0.4606, 0.9699, 0.7402], ["Ta", 0.0676, 0.6743, 0.8253], ["Ta", 0.5218, 0.8245, 0.9393], ["O", 0.8484, 0.7344, 0.7453], ["O", 0.5369, 0.0628, 0.6529]]}, "structure_after_r2scan": {"lattice_angstrom": [[9.567, 5.524, 0.0], [-9.567, 5.524, 0.0], [0.0, 0.0, 45.751]], "sites_fractional": [["Ga", 0.9985, 0.4976, 0.607], ["Ga", 0.1671, 0.8334, 0.6136], ["Ga", 0.0038, 0.9999, 0.6136], ["Ga", 0.1756, 0.3351, 0.6139], ["Ga", 0.3358, 0.6717, 0.6117], ["Ga", 0.3322, 0.1652, 0.6156], ["Ga", 0.5051, 0.5013, 0.6118], ["Ga", 0.6564, 0.8246, 0.6132], ["Ga", 0.5047, 0.0065, 0.615], ["Ga", 0.6698, 0.3338, 0.6138], ["Ga", 0.8332, 0.6703, 0.6127], ["Ga", 0.8317, 0.1559, 0.6135], ["N", 0.1642, 0.6661, 0.5988], ["N", 0.3348, 0.0006, 0.6005], ["N", 0.1689, 0.1665, 0.5991], ["N", 0.338, 0.5052, 0.5989], ["N", 0.5004, 0.8403, 0.5984], ["N", 0.5001, 0.3273, 0.5996], ["N", 0.6675, 0.6669, 0.5976], ["N", 0.832, 0.9912, 0.5998], ["N", 0.6735, 0.1705, 0.5989], ["N", 0.8337, 0.5017, 0.5988], ["N", 0.0021, 0.833, 0.599], ["N", 0.0021, 0.3298, 0.6011], ["Ga", 0.1677, 0.6685, 0.5558], ["Ga", 0.3344, 0.0011, 0.5575], ["Ga", 0.1674, 0.1661, 0.5569], ["Ga", 0.3343, 0.5008, 0.5565], ["Ga", 0.501, 0.8356, 0.5564], ["Ga", 0.4994, 0.3313, 0.557], ["Ga", 0.6667, 0.6671, 0.556], ["Ga", 0.833, 0.9978, 0.557], ["Ga", 0.6671, 0.1669, 0.5568], ["Ga", 0.8315, 0.5002, 0.5559], ["Ga", 0.0003, 0.8336, 0.5567], ["Ga", 0.0003, 0.3308, 0.5565], ["N", 0.0, 0.5, 0.5425], ["N", 0.1667, 0.8333, 0.5425], ["N", 0.0, 0.0, 0.5425], ["N", 0.1667, 0.3333, 0.5425], ["N", 0.3333, 0.6667, 0.5425], ["N", 0.3333, 0.1667, 0.5425], ["N", 0.5, 0.5, 0.5425], ["N", 0.6667, 0.8333, 0.5425], ["N", 0.5, 0.0, 0.5425], ["N", 0.6667, 0.3333, 0.5425], ["N", 0.8333, 0.6667, 0.5425], ["N", 0.8333, 0.1667, 0.5425], ["Ga", 0.0, 0.5, 0.4997], ["Ga", 0.1667, 0.8333, 0.4997], ["Ga", 0.0, 0.0, 0.4997], ["Ga", 0.1667, 0.3333, 0.4997], ["Ga", 0.3333, 0.6667, 0.4997], ["Ga", 0.3333, 0.1667, 0.4997], ["Ga", 0.5, 0.5, 0.4997], ["Ga", 0.6667, 0.8333, 0.4997], ["Ga", 0.5, 0.0, 0.4997], ["Ga", 0.6667, 0.3333, 0.4997], ["Ga", 0.8333, 0.6667, 0.4997], ["Ga", 0.8333, 0.1667, 0.4997], ["N", 0.1667, 0.6667, 0.4857], ["N", 0.3333, 1.0, 0.4857], ["N", 0.1667, 0.1667, 0.4857], ["N", 0.3333, 0.5, 0.4857], ["N", 0.5, 0.8333, 0.4857], ["N", 0.5, 0.3333, 0.4857], ["N", 0.6667, 0.6667, 0.4857], ["N", 0.8333, 1.0, 0.4857], ["N", 0.6667, 0.1667, 0.4857], ["N", 0.8333, 0.5, 0.4857], ["N", 0.0, 0.8333, 0.4857], ["N", 1.0, 0.3333, 0.4857], ["Ga", 0.1667, 0.6667, 0.443], ["Ga", 0.3333, 1.0, 0.443], ["Ga", 0.1667, 0.1667, 0.443], ["Ga", 0.3333, 0.5, 0.443], ["Ga", 0.5, 0.8333, 0.443], ["Ga", 0.5, 0.3333, 0.443], ["Ga", 0.6667, 0.6667, 0.443], ["Ga", 0.8333, 1.0, 0.443], ["Ga", 0.6667, 0.1667, 0.443], ["Ga", 0.8333, 0.5, 0.443], ["Ga", 0.0, 0.8333, 0.443], ["Ga", 1.0, 0.3333, 0.443], ["N", 0.0, 0.5, 0.429], ["N", 0.1667, 0.8333, 0.429], ["N", 0.0, 0.0, 0.429], ["N", 0.1667, 0.3333, 0.429], ["N", 0.3333, 0.6667, 0.429], ["N", 0.3333, 0.1667, 0.429], ["N", 0.5, 0.5, 0.429], ["N", 0.6667, 0.8333, 0.429], ["N", 0.5, 0.0, 0.429], ["N", 0.6667, 0.3333, 0.429], ["N", 0.8333, 0.6667, 0.429], ["N", 0.8333, 0.1667, 0.429], ["Ga", 0.0, 0.5, 0.3862], ["Ga", 0.1667, 0.8333, 0.3862], ["Ga", 0.0, 0.0, 0.3862], ["Ga", 0.1667, 0.3333, 0.3862], ["Ga", 0.3333, 0.6667, 0.3862], ["Ga", 0.3333, 0.1667, 0.3862], ["Ga", 0.5, 0.5, 0.3862], ["Ga", 0.6667, 0.8333, 0.3862], ["Ga", 0.5, 0.0, 0.3862], ["Ga", 0.6667, 0.3333, 0.3862], ["Ga", 0.8333, 0.6667, 0.3862], ["Ga", 0.8333, 0.1667, 0.3862], ["N", 0.1667, 0.6667, 0.3722], ["N", 0.3333, 1.0, 0.3722], ["N", 0.1667, 0.1667, 0.3722], ["N", 0.3333, 0.5, 0.3722], ["N", 0.5, 0.8333, 0.3722], ["N", 0.5, 0.3333, 0.3722], ["N", 0.6667, 0.6667, 0.3722], ["N", 0.8333, 1.0, 0.3722], ["N", 0.6667, 0.1667, 0.3722], ["N", 0.8333, 0.5, 0.3722], ["N", 0.0, 0.8333, 0.3722], ["N", 1.0, 0.3333, 0.3722], ["H", 0.3333, 1.0, 0.3499], ["H", 0.1667, 0.1667, 0.3499], ["H", 0.3333, 0.5, 0.3499], ["H", 0.5, 0.8333, 0.3499], ["H", 0.6667, 0.6667, 0.3499], ["H", 0.6667, 0.1667, 0.3499], ["H", 0.8333, 0.5, 0.3499], ["H", 0.0, 0.8333, 0.3499], ["H", 1.0, 0.3333, 0.3499], ["Ga", 0.9989, 0.5016, 0.0016], ["Ga", 0.1719, 0.8394, 0.9979], ["Ga", 0.9959, 0.997, 0.9995], ["Ga", 0.1603, 0.3285, 0.0001], ["Ga", 0.333, 0.6695, 0.9997], ["Ga", 0.3286, 0.1666, 0.0005], ["Ga", 0.499, 0.4998, 0.9997], ["Ga", 0.6671, 0.832, 0.0006], ["Ga", 0.5005, 0.9996, 0.0027], ["Ga", 0.6642, 0.3324, 0.0004], ["Ga", 0.8351, 0.6671, 0.9997], ["Ga", 0.8275, 0.1655, 0.001], ["N", 0.1668, 0.6704, 0.0132], ["N", 0.3351, 0.0033, 0.0145], ["N", 0.1608, 0.1638, 0.0143], ["N", 0.3302, 0.4986, 0.0124], ["N", 0.501, 0.8323, 0.0151], ["N", 0.497, 0.3328, 0.0139], ["N", 0.667, 0.6656, 0.014], ["N", 0.831, 0.0006, 0.0139], ["N", 0.665, 0.169, 0.0153], ["N", 0.8309, 0.4993, 0.0141], ["N", 0.0022, 0.8325, 0.0134], ["N", 0.9961, 0.3327, 0.0149], ["Ga", 0.167, 0.6681, 0.0562], ["Ga", 0.3331, 0.0003, 0.0568], ["Ga", 0.1655, 0.1661, 0.0567], ["Ga", 0.3329, 0.4998, 0.056], ["Ga", 0.5004, 0.833, 0.0572], ["Ga", 0.4996, 0.3331, 0.0565], ["Ga", 0.6669, 0.6665, 0.0566], ["Ga", 0.8332, 0.0002, 0.0566], ["Ga", 0.6668, 0.1675, 0.0573], ["Ga", 0.8328, 0.5, 0.0567], ["Ga", 0.0007, 0.8331, 0.0561], ["Ga", 0.9995, 0.3331, 0.057], ["N", 0.0, 0.5, 0.0708], ["N", 0.1667, 0.8333, 0.0708], ["N", 0.0, 0.0, 0.0708], ["N", 0.1667, 0.3333, 0.0708], ["N", 0.3333, 0.6667, 0.0708], ["N", 0.3333, 0.1667, 0.0708], ["N", 0.5, 0.5, 0.0708], ["N", 0.6667, 0.8333, 0.0708], ["N", 0.5, 0.0, 0.0708], ["N", 0.6667, 0.3333, 0.0708], ["N", 0.8333, 0.6667, 0.0708], ["N", 0.8333, 0.1667, 0.0708], ["Ga", 0.0, 0.5, 0.1135], ["Ga", 0.1667, 0.8333, 0.1135], ["Ga", 0.0, 0.0, 0.1135], ["Ga", 0.1667, 0.3333, 0.1135], ["Ga", 0.3333, 0.6667, 0.1135], ["Ga", 0.3333, 0.1667, 0.1135], ["Ga", 0.5, 0.5, 0.1135], ["Ga", 0.6667, 0.8333, 0.1135], ["Ga", 0.5, 0.0, 0.1135], ["Ga", 0.6667, 0.3333, 0.1135], ["Ga", 0.8333, 0.6667, 0.1135], ["Ga", 0.8333, 0.1667, 0.1135], ["N", 0.1667, 0.6667, 0.1275], ["N", 0.3333, 1.0, 0.1275], ["N", 0.1667, 0.1667, 0.1275], ["N", 0.3333, 0.5, 0.1275], ["N", 0.5, 0.8333, 0.1275], ["N", 0.5, 0.3333, 0.1275], ["N", 0.6667, 0.6667, 0.1275], ["N", 0.8333, 1.0, 0.1275], ["N", 0.6667, 0.1667, 0.1275], ["N", 0.8333, 0.5, 0.1275], ["N", 0.0, 0.8333, 0.1275], ["N", 1.0, 0.3333, 0.1275], ["Ga", 0.1667, 0.6667, 0.1703], ["Ga", 0.3333, 1.0, 0.1703], ["Ga", 0.1667, 0.1667, 0.1703], ["Ga", 0.3333, 0.5, 0.1703], ["Ga", 0.5, 0.8333, 0.1703], ["Ga", 0.5, 0.3333, 0.1703], ["Ga", 0.6667, 0.6667, 0.1703], ["Ga", 0.8333, 1.0, 0.1703], ["Ga", 0.6667, 0.1667, 0.1703], ["Ga", 0.8333, 0.5, 0.1703], ["Ga", 0.0, 0.8333, 0.1703], ["Ga", 1.0, 0.3333, 0.1703], ["N", 0.0, 0.5, 0.1843], ["N", 0.1667, 0.8333, 0.1843], ["N", 0.0, 0.0, 0.1843], ["N", 0.1667, 0.3333, 0.1843], ["N", 0.3333, 0.6667, 0.1843], ["N", 0.3333, 0.1667, 0.1843], ["N", 0.5, 0.5, 0.1843], ["N", 0.6667, 0.8333, 0.1843], ["N", 0.5, 0.0, 0.1843], ["N", 0.6667, 0.3333, 0.1843], ["N", 0.8333, 0.6667, 0.1843], ["N", 0.8333, 0.1667, 0.1843], ["Ga", 0.0, 0.5, 0.2271], ["Ga", 0.1667, 0.8333, 0.2271], ["Ga", 0.0, 0.0, 0.2271], ["Ga", 0.1667, 0.3333, 0.2271], ["Ga", 0.3333, 0.6667, 0.2271], ["Ga", 0.3333, 0.1667, 0.2271], ["Ga", 0.5, 0.5, 0.2271], ["Ga", 0.6667, 0.8333, 0.2271], ["Ga", 0.5, 0.0, 0.2271], ["Ga", 0.6667, 0.3333, 0.2271], ["Ga", 0.8333, 0.6667, 0.2271], ["Ga", 0.8333, 0.1667, 0.2271], ["N", 0.1667, 0.6667, 0.2411], ["N", 0.3333, 1.0, 0.2411], ["N", 0.1667, 0.1667, 0.2411], ["N", 0.3333, 0.5, 0.2411], ["N", 0.5, 0.8333, 0.2411], ["N", 0.5, 0.3333, 0.2411], ["N", 0.6667, 0.6667, 0.2411], ["N", 0.8333, 1.0, 0.2411], ["N", 0.6667, 0.1667, 0.2411], ["N", 0.8333, 0.5, 0.2411], ["N", 0.0, 0.8333, 0.2411], ["N", 1.0, 0.3333, 0.2411], ["H", 0.3333, 1.0, 0.2634], ["H", 0.1667, 0.1667, 0.2634], ["H", 0.3333, 0.5, 0.2634], ["H", 0.5, 0.8333, 0.2634], ["H", 0.6667, 0.6667, 0.2634], ["H", 0.6667, 0.1667, 0.2634], ["H", 0.8333, 0.5, 0.2634], ["H", 0.0, 0.8333, 0.2634], ["H", 1.0, 0.3333, 0.2634], ["O", 0.6206, 0.9985, 0.9128], ["O", 0.3588, 0.7079, 0.9606], ["O", 0.312, 0.7281, 0.7099], ["Pr", 0.7119, 0.1746, 0.8119], ["Ta", 0.7009, 0.521, 0.6802], ["Ta", 0.1644, 0.9843, 0.6776], ["O", 0.9106, 0.3115, 0.6924], ["O", 0.96, 0.8949, 0.7878], ["Ta", 0.3211, 0.0994, 0.7962], ["Ta", 0.9864, 0.0559, 0.8148], ["Ta", 0.7106, 0.1919, 0.6736], ["O", 0.3203, 0.754, 0.774], ["O", 0.9581, 0.9561, 0.9609], ["O", 0.8616, 0.2766, 0.852], ["O", 0.8144, 0.6634, 0.652], ["O", 0.2495, 0.8188, 0.8246], ["O", 0.6609, 0.8163, 0.9597], ["O", 0.5345, 0.3629, 0.6942], ["O", 0.6927, 0.6249, 0.8463], ["Ta", 0.9081, 0.2589, 0.7311], ["Ta", 0.6391, 0.9791, 0.7412], ["O", 0.5752, 0.9451, 0.8408], ["O", 0.326, 0.7121, 0.6498], ["Ta", 0.6178, 0.6185, 0.7475], ["Ta", 0.2537, 0.2281, 0.8633], ["Ta", 0.0435, 0.8982, 0.7455], ["O", 0.0169, 0.9985, 0.6536], ["O", 0.8312, 0.926, 0.9037], ["O", 0.1696, 0.1547, 0.7969], ["O", 0.8098, 0.181, 0.9603], ["O", 0.4385, 0.0897, 0.9208], ["O", 0.5935, 0.9274, 0.7841], ["Ta", 0.6333, 0.445, 0.8638], ["Ta", 0.8871, 0.8351, 0.9285], ["Ta", 0.2513, 0.0345, 0.932], ["O", 0.3997, 0.5468, 0.6894], ["O", 0.684, 0.4808, 0.7523], ["O", 0.6376, 0.3327, 0.8359], ["Ta", 0.2839, 0.8239, 0.7403], ["O", 0.1098, 0.3036, 0.9611], ["Pr", 0.6537, 0.8158, 0.8698], ["O", 0.0643, 0.4031, 0.9054], ["O", 0.4389, 0.3901, 0.8636], ["O", 0.0723, 0.7265, 0.7418], ["O", 0.4873, 0.7192, 0.9065], ["O", 0.8367, 0.0557, 0.7232], ["O", 0.8147, 0.8863, 0.829], ["O", 0.7244, 0.6543, 0.9113], ["O", 0.3106, 0.1573, 0.6576], ["O", 0.6018, 0.7774, 0.6516], ["O", 0.537, 0.0034, 0.9632], ["Ta", 0.442, 0.8573, 0.8105], ["O", 0.6248, 0.7937, 0.7441], ["O", 0.2029, 0.3723, 0.8494], ["O", 0.0582, 0.1003, 0.8527], ["O", 0.0926, 0.5202, 0.8056], ["O", 0.9148, 0.4186, 0.7511], ["O", 0.5882, 0.3736, 0.9057], ["O", 0.9966, 0.4882, 0.9611], ["Ta", 0.6288, 0.1492, 0.9328], ["O", 0.9197, 0.1662, 0.8044], ["O", 0.822, 0.4979, 0.8795], ["O", 0.1144, 0.0888, 0.7461], ["O", 0.0896, 0.31, 0.7439], ["O", 0.214, 0.8902, 0.9593], ["Ta", 0.2386, 0.4947, 0.8185], ["O", 0.7557, 0.1583, 0.7612], ["O", 0.8461, 0.5343, 0.7046], ["O", 0.1644, 0.8525, 0.6538], ["Ta", 0.4412, 0.7277, 0.6807], ["O", 0.2262, 0.3448, 0.6515], ["O", 0.6593, 0.6488, 0.7891], ["O", 0.2349, 0.9539, 0.7136], ["O", 0.2699, 0.2702, 0.7116], ["O", 0.4319, 0.4802, 0.7454], ["Ta", 0.6578, 0.4971, 0.9376], ["O", 0.9987, 0.9028, 0.7036], ["O", 0.6671, 0.1551, 0.7119], ["O", 0.3953, 0.2413, 0.7695], ["O", 0.0767, 0.5754, 0.859], ["O", 0.2939, 0.1647, 0.9611], ["O", 0.5865, 0.8949, 0.6989], ["O", 0.8066, 0.1115, 0.6531], ["O", 0.5308, 0.4762, 0.6499], ["Ta", 0.9299, 0.4113, 0.8788], ["O", 0.5173, 0.4939, 0.9593], ["O", 0.6579, 0.3298, 0.9592], ["O", 0.9134, 0.6228, 0.7935], ["O", 0.4601, 0.0495, 0.8033], ["Ta", 0.3674, 0.3638, 0.678], ["O", 0.3137, 0.1335, 0.8384], ["O", 0.8032, 0.2876, 0.9135], ["Ta", 0.9812, 0.336, 0.9421], ["Ta", 0.8211, 0.726, 0.8124], ["O", 0.2759, 0.4162, 0.7879], ["O", 0.8265, 0.6504, 0.9591], ["Ta", 0.2517, 0.2911, 0.7538], ["O", 0.971, 0.7519, 0.8408], ["O", 0.7214, 0.357, 0.654], ["O", 0.0642, 0.8876, 0.9144], ["O", 0.6729, 0.6483, 0.7031], ["O", 0.3991, 0.6716, 0.8262], ["O", 0.214, 0.9399, 0.7719], ["O", 0.2417, 0.1597, 0.9007], ["Pr", 0.8027, 0.8995, 0.6839], ["Ta", 0.8754, 0.5622, 0.7462], ["O", 0.4651, 0.9772, 0.7406], ["Ta", 0.0698, 0.6701, 0.8251], ["Ta", 0.5191, 0.8232, 0.939], ["O", 0.8517, 0.7401, 0.7451], ["O", 0.5415, 0.0646, 0.6532]]}, "definitions": "The barrier for holes is the channel's valence edge less the insulator's, and that for electrons is the insulator's conduction edge less the channel's. By our own rule, the glass's valence edge passes over one filled level for every 20 anions, which in oxides usually puts it 0.2 to 0.7 eV under the highest, and with nitrogen can put it further. Its conduction edge passes over up to as many empty levels that are spread over fewer than ten atoms.", "run_times": ["r²SCAN and HSE06 on the channel's crystal in our DFT code (4 atoms): 11 s on 16 vCPUs (Intel Xeon).", "melt, quench and vibrations of the glass with PET-MAD, 6 runs (102 atoms): 1,433 to 1,548 s each on 4 vCPUs (AMD EPYC).", "r²SCAN relaxation of the glass in our DFT code, 6 runs (102 atoms): 159 to 474 s each on 16 vCPUs (AMD EPYC, Intel Xeon).", "levels of the glass in our DFT code, once with HSE06 and twice with dielectric-dependent PBE0, 6 runs (102 atoms): 271 to 498 s each on 16 vCPUs (AMD EPYC).", "melt and quench of the insulator on the channel with PET-MAD, 10 runs (279 atoms): 609 to 1,985 s each on 16 vCPUs (AMD EPYC, Intel Xeon).", "r²SCAN relaxation of the stack in our DFT code, 10 runs (369 atoms): 540 to 1,091 s each on 16 vCPUs (AMD EPYC, Intel Xeon)."]}